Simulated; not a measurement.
{"series": "Responses to fields and strains: Fluorite oxides with 2 Y on cation sites and 1 anion vacancy, in a cell of 32 formula units, as a (001) film at 0% strain", "what_changes": "the host", "about": "These values are gathered from the members' own records, and the series may have further members that aren't given here. A pair of members is compared in the methods that have both. The methods disagree on it if two put it in opposite orders, each by more than any stated margin, and it's otherwise too close to tell if one is within that margin. Signs are counted likewise. A percentage is null where the mean size is within the margin. Agreement between methods doesn't show that they're right.", "quantities": [{"quantity": "the polar phase's static permittivity normal to the film", "methods_and_checks": ["DFT, for one domain at 0 K, from structures that the learned potential PET-MAD proposed. Each functional has its own relaxations. Against measurements, the static permittivity of stress-free cells in r²SCAN+rVV10 had errors of −31 to +145% (8 values) in HfO2 and its alloys and −11 to +27% (6 values) in ZrO2 and its alloys."], "members": [{"member": "Hf0.5Zr0.5O2", "r²SCAN+rVV10": 24.6, "r²SCAN": 25.3, "PBEsol": 25.5, "LDA": 24.2}, {"member": "HfO2", "r²SCAN+rVV10": 22.0, "r²SCAN": 22.7, "PBEsol": 23.0, "LDA": 21.7}, {"member": "ZrO2", "r²SCAN+rVV10": 28.2, "r²SCAN": 28.9, "PBEsol": 28.9, "LDA": 27.6}], "agreement": {"margin": 0.3, "all methods": {"on_each_member's_sign": {"agree": 3, "disagree": 0}, "on_each_pair's_order": {"agree": 3, "disagree": 0}}, "r²SCAN against r²SCAN+rVV10": {"on_each_member's_sign": {"agree": 3, "disagree": 0}, "on_each_pair's_order": {"agree": 3, "disagree": 0}, "mean_difference": 0.7, "mean_absolute_difference_as_percent_of_the_mean_size": 2.8, "mean_absolute_difference_in_changes_between_members_as_percent_of_their_mean_size": 0.0}, "PBEsol against r²SCAN+rVV10": {"on_each_member's_sign": {"agree": 3, "disagree": 0}, "on_each_pair's_order": {"agree": 3, "disagree": 0}, "mean_difference": 0.867, "mean_absolute_difference_as_percent_of_the_mean_size": 3.5, "mean_absolute_difference_in_changes_between_members_as_percent_of_their_mean_size": 4.8}, "LDA against r²SCAN+rVV10": {"on_each_member's_sign": {"agree": 3, "disagree": 0}, "on_each_pair's_order": {"agree": 3, "disagree": 0}, "mean_difference": -0.433, "mean_absolute_difference_as_percent_of_the_mean_size": 1.7, "mean_absolute_difference_in_changes_between_members_as_percent_of_their_mean_size": 4.8}}}, {"quantity": "the polar phase's e33, in C/m²", "methods_and_checks": ["DFT, for one domain at 0 K, from structures that the learned potential PET-MAD proposed. Each functional has its own relaxations. Signs are for an axis along the polarisation, as counted from the fluorite structure. This quantity wasn't checked against measurements in HfO2 or ZrO2."], "members": [{"member": "Hf0.5Zr0.5O2", "r²SCAN+rVV10": -1.42, "r²SCAN": -1.25, "PBEsol": -1.32, "LDA": -1.51}, {"member": "HfO2", "r²SCAN+rVV10": -1.34, "r²SCAN": -1.21, "PBEsol": -1.26, "LDA": -1.4}, {"member": "ZrO2", "r²SCAN+rVV10": -1.51, "r²SCAN": -1.3, "PBEsol": -1.39, "LDA": -1.63}], "agreement": {"margin": 0.015, "all methods": {"on_each_member's_sign": {"agree": 3, "disagree": 0}, "on_each_pair's_order": {"agree": 3, "disagree": 0}}, "r²SCAN against r²SCAN+rVV10": {"on_each_member's_sign": {"agree": 3, "disagree": 0}, "on_each_pair's_order": {"agree": 3, "disagree": 0}, "mean_difference": 0.17, "mean_absolute_difference_as_percent_of_the_mean_size": 11.9, "mean_absolute_difference_in_changes_between_members_as_percent_of_their_mean_size": 47.1}, "PBEsol against r²SCAN+rVV10": {"on_each_member's_sign": {"agree": 3, "disagree": 0}, "on_each_pair's_order": {"agree": 3, "disagree": 0}, "mean_difference": 0.1, "mean_absolute_difference_as_percent_of_the_mean_size": 7.0, "mean_absolute_difference_in_changes_between_members_as_percent_of_their_mean_size": 23.5}, "LDA against r²SCAN+rVV10": {"on_each_member's_sign": {"agree": 3, "disagree": 0}, "on_each_pair's_order": {"agree": 3, "disagree": 0}, "mean_difference": -0.09, "mean_absolute_difference_as_percent_of_the_mean_size": 6.3, "mean_absolute_difference_in_changes_between_members_as_percent_of_their_mean_size": 35.3}}}, {"quantity": "the polar phase's d33 with its plane clamped, in pm/V", "methods_and_checks": ["DFT, for one domain at 0 K, from structures that the learned potential PET-MAD proposed. Each functional has its own relaxations. Signs are for an axis along the polarisation, as counted from the fluorite structure. This quantity wasn't checked against measurements in HfO2 or ZrO2."], "members": [{"member": "Hf0.5Zr0.5O2", "r²SCAN+rVV10": -3.77, "r²SCAN": -3.29, "PBEsol": -3.62, "LDA": -4.02}, {"member": "HfO2", "r²SCAN+rVV10": -3.42, "r²SCAN": -3.08, "PBEsol": -3.35, "LDA": -3.59}, {"member": "ZrO2", "r²SCAN+rVV10": -4.1, "r²SCAN": -3.5, "PBEsol": -3.89, "LDA": -4.4}], "agreement": {"margin": 0.05, "all methods": {"on_each_member's_sign": {"agree": 3, "disagree": 0}, "on_each_pair's_order": {"agree": 3, "disagree": 0}}, "r²SCAN against r²SCAN+rVV10": {"on_each_member's_sign": {"agree": 3, "disagree": 0}, "on_each_pair's_order": {"agree": 3, "disagree": 0}, "mean_difference": 0.473, "mean_absolute_difference_as_percent_of_the_mean_size": 12.6, "mean_absolute_difference_in_changes_between_members_as_percent_of_their_mean_size": 38.2}, "PBEsol against r²SCAN+rVV10": {"on_each_member's_sign": {"agree": 3, "disagree": 0}, "on_each_pair's_order": {"agree": 3, "disagree": 0}, "mean_difference": 0.143, "mean_absolute_difference_as_percent_of_the_mean_size": 3.8, "mean_absolute_difference_in_changes_between_members_as_percent_of_their_mean_size": 20.6}, "LDA against r²SCAN+rVV10": {"on_each_member's_sign": {"agree": 3, "disagree": 0}, "on_each_pair's_order": {"agree": 3, "disagree": 0}, "mean_difference": -0.24, "mean_absolute_difference_as_percent_of_the_mean_size": 6.4, "mean_absolute_difference_in_changes_between_members_as_percent_of_their_mean_size": 19.1}}}, {"quantity": "the tetragonal phase's static permittivity normal to the film, with its fourfold axis in the film's plane", "methods_and_checks": ["DFT, for one domain at 0 K, from structures that the learned potential PET-MAD proposed. Each functional has its own relaxations. Against measurements, the static permittivity of stress-free cells in r²SCAN+rVV10 had errors of −31 to +145% (8 values) in HfO2 and its alloys and −11 to +27% (6 values) in ZrO2 and its alloys."], "members": [{"member": "Hf0.5Zr0.5O2", "note": "In every method the tetragonal cell has distorted with the cell's own period, and only 42 to 53% of the Hf and Zr that could have eight bonds keep them. That can halve its permittivity. The tetragonal phase's ions don't respond linearly to fields of ±1 MV/cm in r²SCAN+rVV10, so its linear values may hold only for much smaller ones.", "r²SCAN+rVV10": 43.7, "r²SCAN": 62.1, "PBEsol": 42.3, "LDA": 38.7}, {"member": "HfO2", "note": "In every method the tetragonal cell has distorted with the cell's own period, and only 19 to 50% of the Hf and Zr that could have eight bonds keep them. That can halve its permittivity. The tetragonal phase's ions don't respond linearly to fields of ±1 MV/cm in r²SCAN+rVV10, so its linear values may hold only for much smaller ones.", "r²SCAN+rVV10": 48.0, "r²SCAN": 33.1, "PBEsol": 32.1, "LDA": 37.0}, {"member": "ZrO2", "r²SCAN+rVV10": 59.4, "r²SCAN": 70.3, "PBEsol": 64.3, "LDA": 50.2}], "agreement": {"margin": 0.5, "all methods": {"on_each_member's_sign": {"agree": 3, "disagree": 0}, "on_each_pair's_order": {"agree": 2, "disagree": 1}}, "r²SCAN against r²SCAN+rVV10": {"on_each_member's_sign": {"agree": 3, "disagree": 0}, "on_each_pair's_order": {"agree": 2, "disagree": 1}, "mean_difference": 4.8, "mean_absolute_difference_as_percent_of_the_mean_size": 29.3, "mean_absolute_difference_in_changes_between_members_as_percent_of_their_mean_size": 212.1}, "PBEsol against r²SCAN+rVV10": {"on_each_member's_sign": {"agree": 3, "disagree": 0}, "on_each_pair's_order": {"agree": 2, "disagree": 1}, "mean_difference": -4.13, "mean_absolute_difference_as_percent_of_the_mean_size": 14.7, "mean_absolute_difference_in_changes_between_members_as_percent_of_their_mean_size": 132.5}, "LDA against r²SCAN+rVV10": {"on_each_member's_sign": {"agree": 3, "disagree": 0}, "on_each_pair's_order": {"agree": 2, "disagree": 1}, "mean_difference": -8.4, "mean_absolute_difference_as_percent_of_the_mean_size": 16.7, "mean_absolute_difference_in_changes_between_members_as_percent_of_their_mean_size": 38.2}}}, {"quantity": "the monoclinic phase's static permittivity normal to the film, with its long axis (when stress-free) along the film's normal and its twofold axis in the film's plane", "methods_and_checks": ["DFT, for one domain at 0 K, from structures that the learned potential PET-MAD proposed. Each functional has its own relaxations. Against measurements, the static permittivity of stress-free cells in r²SCAN+rVV10 had errors of −31 to +145% (8 values) in HfO2 and its alloys and −11 to +27% (6 values) in ZrO2 and its alloys."], "members": [{"member": "Hf0.5Zr0.5O2", "r²SCAN+rVV10": 15.5, "r²SCAN": 16.0, "PBEsol": 16.2, "LDA": 15.3}, {"member": "HfO2", "r²SCAN+rVV10": 14.7, "r²SCAN": 15.1, "PBEsol": 15.3, "LDA": 14.6}, {"member": "ZrO2", "r²SCAN+rVV10": 16.4, "r²SCAN": 16.9, "PBEsol": 17.1, "LDA": 16.1}], "agreement": {"margin": 0.2, "all methods": {"on_each_member's_sign": {"agree": 3, "disagree": 0}, "on_each_pair's_order": {"agree": 3, "disagree": 0}}, "r²SCAN against r²SCAN+rVV10": {"on_each_member's_sign": {"agree": 3, "disagree": 0}, "on_each_pair's_order": {"agree": 3, "disagree": 0}, "mean_difference": 0.467, "mean_absolute_difference_as_percent_of_the_mean_size": 3.0, "mean_absolute_difference_in_changes_between_members_as_percent_of_their_mean_size": 5.9}, "PBEsol against r²SCAN+rVV10": {"on_each_member's_sign": {"agree": 3, "disagree": 0}, "on_each_pair's_order": {"agree": 3, "disagree": 0}, "mean_difference": 0.667, "mean_absolute_difference_as_percent_of_the_mean_size": 4.3, "mean_absolute_difference_in_changes_between_members_as_percent_of_their_mean_size": 5.9}, "LDA against r²SCAN+rVV10": {"on_each_member's_sign": {"agree": 3, "disagree": 0}, "on_each_pair's_order": {"agree": 3, "disagree": 0}, "mean_difference": -0.2, "mean_absolute_difference_as_percent_of_the_mean_size": 1.3, "mean_absolute_difference_in_changes_between_members_as_percent_of_their_mean_size": 11.8}}}]}